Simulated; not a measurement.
{"fragment": "CoO(EtCp)", "formula": "CoC7H9O", "abbreviations": {"EtCp": "ethylcyclopentadienyl, C7H9"}, "face": "Co(0001)", "about": "Part of a network of reactions for the thermal atomic layer deposition of Co on itself. The slab was cut from the crystal at rev-vdW-DF2's lattice (a = 2.478, c = 4.003 Å), and is 6.0 Å thick, with its lowest 50% of atoms held. It's a magnet in rev-vdW-DF2, with up to 1.7 μB on an atom, and the learned potentials that proposed its structures take no spin. In rev-vdW-DF2's tests of this slab with Cl, CO and an adatom, a finer k-mesh than the energies' moved an energy of adsorption by up to 0.02 eV (1.2%), a wider cell (where the site was the same) by 0.01 eV (0.7%), and more held layers by 0.02 eV (0.9%), where the percentages are of those energies' mean size. r²SCAN+rVV10 makes the clean slab a stronger magnet than rev-vdW-DF2 does (1.80 μB an atom against 1.67), and can stand apart on it: counted from CH₄ and H₂, it puts a C atom 0.67 eV higher, against at most 0.13 on the pure metals without spin.", "method": "Plane-wave PAW DFT. rev-vdW-DF2 made the structures and vibrations, from starts that learned potentials proposed, and r²SCAN+rVV10, optB88-vdW and RPBE are single points on those structures. optB88-vdW is close kin to rev-vdW-DF2, so their agreement shows little, and RPBE has no dispersion, so it binds large fragments too weakly. A star marks what is adsorbed. Each fragment is alone in its cell on a clean face, where a film that grows is crowded and rough. Energies are electronic, with no zero-point energy unless they say so. The slab is Co64, with its lowest 32 atoms held, in a cell of 0.85 nm² by 25 Å, with a dipole correction. Its k-mesh is 2×2 shifted for structures and 3×3 shifted for energies, which are extrapolated from a Gaussian smearing of 0.2 eV. Each energy had a search for lower electronic states. rev-vdW-DF2's also tested for a magnet, and the other methods have spin only where it found one. Free molecules and solids were relaxed in rev-vdW-DF2 too, in cells and meshes of their own, and each method has one cutoff for them and the slab. Atoms count as bonded within 1.22 times the sum of their covalent radii plus 0.1 Å, and hollows of different stacking aren't told apart. Wavenumbers are with the slab held still, so by the reduced mass the stretch of a bond to one of its atoms is too low, by up to about half where that atom is much the lighter.", "search": "The learned potential PET-MAD relaxed 112 starts, which were made by docking it at random sites. It then tried 96 changes to the lowest. Another learned potential relaxed 144 more starts. DFT relaxed 5 of the proposed structures.", "known_errors": ["Against 9 binding energies of H, O and small molecules on Ru, Rh and Ir, derived from measurements, the mean absolute error was 0.33 eV (29% of the mean size) in rev-vdW-DF2, 0.49 (43%) in r²SCAN+rVV10, 0.33 (29%) in optB88-vdW and 0.29 (25%) in RPBE. In rev-vdW-DF2, all of them were too strong. RPBE's error is mostly that of NH₃ and two alkanes, which it binds too weakly or not at all. In rev-vdW-DF2, 7 differences between them of over 0.2 eV (0.61 on average) were 25% off, and 100% had the right sign. So rev-vdW-DF2 missed our pass mark (0.2 eV and 25%, with differences under 50% off and 85% right in sign). Trends between faces are barely tested. No measured case had a halogen, a precursor or a large ligand, or was on Mo or a compound.", "In all 26 whole reactions that were checked against tabulated enthalpies (of metal halides, carbonyls and RuO₄), all four methods put the way from the gaseous precursor to the film too far uphill, by a mean 1.6 to 1.9 eV a molecule (47% to 57% of the mean size). Their spread doesn't show this error, and how it's shared among the steps is unknown.", "A random 75 early fragments were searched again, about three times as hard and from another seed. In rev-vdW-DF2 that found a state over 0.1 eV lower (3% of a mean formation energy) in 6 of them, by at most 0.8 eV. The larger ones among them had had about 50 to 65 starts on PET-MAD, where later ones have 112."], "formation_energy_eV": {"reaction": "Co(solid) + 7 CH4(g) + H2O(g) → CoO(EtCp)* + 10.5 H2(g)", "rev-vdW-DF2": 5.7, "r²SCAN+rVV10": 6.43, "optB88-vdW": 5.53, "RPBE": 8.14, "range": "2.61 eV, 40% of their mean size (0.90 eV without RPBE)", "signs": "agree"}, "in_rev-vdW-DF2": {"bonded": "Co to 3 Co; O to 3 Co", "bonds_to_the_slab_Å": {"Co1–Co(s)": [2.39, 2.49, 2.58], "O18–Co(s)": [1.9, 1.9, 1.93]}, "own_bonds_Å": {"C2–C6": 1.53, "Co1–C9": 2.08, "C6–C9": 1.5, "Co1–C10": 2.07, "C9–C10": 1.43, "Co1–C12": 2.05, "C10–C12": 1.43, "Co1–C14": 2.05, "C12–C14": 1.43, "Co1–C16": 2.06, "C9–C16": 1.44, "C14–C16": 1.43, "Co1–O18": 1.82}, "bader_charge_e": -0.57, "bader_charges_e": {"Co1": 0.57, "C2": 0.02, "C6": 0.06, "C9": -0.08, "C10": -0.1, "C12": -0.1, "C14": -0.1, "C16": -0.12, "O18": -0.99}, "work_function_eV": {"clean": 5.21, "with_it": 4.07}, "d_band_centre_of_the_bonded_atoms_when_clean_eV": -1.39, "moment_of_the_cell_μB": {"clean": 106.89, "with_it": 106.12}, "largest_move_of_a_slab_atom_Å": 0.11, "wavenumbers_cm-1": "45 47 75 87 109 136 147 172 226 267 325 341 374 393 414 437 558 570 582 618 758 802 810 819 853 878 888 970 1013 1031 1038 1047 1053 1190 1218 1244 1296 1338 1355 1361 1385 1409 1436 1445 1455 2893 2915 2920 2985 3008 3115 3123 3131 3142", "poses_and_their_eV_above_it_on_the_structures_mesh": [["Co to 3 Co; O to 3 Co", 0.0], ["Co to 3 Co; O to 3 Co", 0.03], ["Co to 3 Co; C to 1 Co (×3); C to 2 Co; O to 3 Co", 0.53], ["Co to 4 Co; C to 1 Co (×2); C to 2 Co; O to 3 Co", 0.56], ["Co to 4 Co; C to 1 Co (×4); C to 2 Co; O to 2 Co", 0.6]], "structure_Å": "Co1 0.00 0.00 2.04; C2 1.16 -3.20 3.71; H3 0.49 -3.26 4.58; H4 1.82 -4.08 3.73; H5 0.54 -3.27 2.80; C6 1.98 -1.91 3.70; H7 2.59 -1.86 4.62; H8 2.70 -1.92 2.87; C9 1.17 -0.65 3.62; C10 -0.18 -0.45 4.05; H11 -0.85 -1.23 4.41; C12 -0.55 0.90 3.80; H13 -1.53 1.35 3.96; C14 0.59 1.57 3.22; H15 0.64 2.61 2.91; C16 1.65 0.61 3.12; H17 2.64 0.81 2.73; O18 -1.37 -0.92 1.26; Co(s) 1.15 0.52 0.01; Co(s) -1.40 0.56 0.06; Co(s) -0.09 -1.68 0.09; Co(s) -2.67 -1.68 0.06"}, "run_times": ["a search for a fragment's poses with the learned potential PET-MAD (82 atoms): 581 s on 16 vCPUs (AMD EPYC).", "relaxations with a learned potential, and not DFT (82 atoms): 24 s on one shared H100.", "rev-vdW-DF2 relaxation of a slab, 6 runs (64 to 82 atoms): 82 to 1,856 s each on 16 vCPUs (Intel Xeon).", "rev-vdW-DF2 single point on a slab, with a search for lower electronic states, 3 runs (64 to 82 atoms): 125 to 1,312 s each on 16 vCPUs (AMD EPYC, Intel Xeon).", "r²SCAN+rVV10 single point on a slab, with a search for lower electronic states, 2 runs (64 to 82 atoms): 301 to 1,192 s each on 16 vCPUs (AMD EPYC, Intel Xeon).", "optB88-vdW single point on a slab, with a search for lower electronic states, 2 runs (64 to 82 atoms): 136 to 240 s each on 16 vCPUs (AMD EPYC, Intel Xeon).", "RPBE single point on a slab, with a search for lower electronic states, 2 runs (64 to 82 atoms): 103 to 231 s each on 16 vCPUs (AMD EPYC, Intel Xeon).", "rev-vdW-DF2 force constants of an adsorbate by finite differences in the DFT code, 3 runs (82 atoms): 921 to 1,423 s each on 16 vCPUs (AMD EPYC, Intel Xeon)."]}